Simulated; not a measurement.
{"formula": "Dy2CoGa8", "space_group": "P4/mmm", "property": "plasma frequency and Fermi velocity", "method": {"name": "r²SCAN", "program": "Our DFT code and BoltzTraP2 26.3.1", "known_error": "In our tests on 28 metals, its plasma frequencies missed the measured ones by 13% in the median and were mostly too high, most of all in the magnets Fe and FeSn, at 1.7 and 2.6 times the measured."}, "notes": ["BoltzTraP2 interpolated the bands from 693 irreducible k-points. The sums over the Fermi surface are at 300 K, without spin–orbit coupling. The plasma frequency is Drude's, unscreened. All electrons are taken to have one mean free path λ, which isn't calculated. Correlations that make electrons heavier are left out.", "The remaining notes are on the crystal's structure and ground state.", "Dy is calculated as trivalent, with its 4f electrons held in the core, so their moment and levels are left out. Its PAW file is pslibrary's, regenerated with an added f projector that was set by agreement with VASP.", "r²SCAN puts the magnetic metals Cr, Fe and Co too low in energy beside many of their compounds, so one that has been made can seem unstable, most of all where that element is among its competing phases."], "values": {"plasma_frequency_eV": 5.1, "rms_fermi_velocity_1e5_m_per_s": 7.23, "resistivity_times_mean_free_path_1e-16_ohm_m2": 14.6, "lowest_plasma_frequency_eV": 3.37, "highest_plasma_frequency_eV": 5.77, "resistivity_times_mean_free_path_along_best_axis_1e-16_ohm_m2": 11.7, "resistivity_times_mean_free_path_along_worst_axis_1e-16_ohm_m2": 29.3}, "structure": {"cell": {"a": 4.195, "c": 10.99}, "sites": [["Dy", "2g", 0, 0, 0.3057], ["Co", "1a", 0, 0, 0], ["Ga", "2e", 0, 0.5, 0.5], ["Ga", "2h", 0.5, 0.5, 0.3025], ["Ga", "4i", 0, 0.5, 0.1156]], "relaxed_in": "r²SCAN", "starting_structure": "a calculated one from the Materials Project"}, "ground_state": {"method": "r²SCAN", "program": "our DFT code", "energy_above_hull_meV_per_atom": 14, "magnetic_order_without_4f_moments": "none"}, "notes_on_the_results": {"notes": ["The plasma frequency is 5.77 eV in the ab plane and 3.37 along c, with a root mean square of 5.10. On their own k-mesh, these sums have 0.33 states per eV and atom at the Fermi level.", "The resistivity times λ is 11.7 × 10⁻¹⁶ Ω m² in the ab plane and 29.3 along c, with a harmonic mean of 14.6."]}, "run_times": {"this_property": ["Our DFT code, r²SCAN single point with band energies (11 atoms, 256 k-points, bands at 50 k-points): 17 s on 4 vCPUs (AMD EPYC).", "Our DFT code, r²SCAN single point with band energies, 6 runs (11 atoms, 256 k-points): from 9 s (bands at 115 k-points) to 21 s (bands at 693 k-points) on 16 vCPUs (AMD EPYC), summing to 91 s.", "BoltzTraP2, band interpolation and Boltzmann transport, 4 runs (11 atoms): from 6 s (7 bands, 50 irreducible k-points) to 12 s (7 bands, 693 irreducible k-points) on 4 vCPUs, summing to 33 s.", "Together these used 28 vCPU-minutes."]}}